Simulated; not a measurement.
{"formula": "AgIn2SbTe2", "space_group": "I-4m2", "property": "electric field gradients and quadrupole couplings", "method": {"name": "r²SCAN+rVV10", "program": "dft", "known_error": "In our tests on 74 crystals, 83 quadrupole couplings of various elements lay typically 10% from the measured ones, and within 25% four times in five, though small ones can be far off."}, "notes": ["The gradients are for atoms at rest. Vzz is the tensor's principal value of largest size. A coupling is the size of eQVzz/h, for the isotope's tabulated quadrupole moment Q (Stone, IAEA, INDC(NDS)-0833, 2021).", "Spin–orbit coupling is left out, which can move the gradients at and beside In, Sb and Te. In our tests it moved some heavy elements' by next to nothing, and Bi's in Bi₂Se₃ by over half.", "The remaining notes are on the crystal's structure and ground state.", "r²SCAN+rVV10 puts Cu's and Ag's filled d levels too high, so such a compound's gap is typically 0.6 to 1.1 eV too narrow, and can close.", "With spin–orbit coupling a gap in r²SCAN+rVV10 is usually too narrow, so it needn't be nearer the real one than the gap without."], "values": {"sites": {"Ag": {"Vzz_1e21_V_per_m2": -1.56, "asymmetry": 0.0}, "In": {"Vzz_1e21_V_per_m2": -3.85, "asymmetry": 0.73, "isotope": "115In", "quadrupole_coupling_size_MHz": 71.8, "highest_NQR_line_MHz": 11.4}, "Sb": {"Vzz_1e21_V_per_m2": 1.03, "asymmetry": 0.0, "Vzz_axis": "along c", "isotope": "121Sb", "quadrupole_coupling_size_MHz": 13.5, "highest_NQR_line_MHz": 4.05}, "Te": {"Vzz_1e21_V_per_m2": -28.4, "asymmetry": 0.69}}}, "structure": {"cell": {"a": 4.563, "c": 19.538}, "sites": [["Ag", "2a", 0, 0, 0], ["In", "4e", 0, 0, 0.3338], ["Sb", "2c", 0, 0.5, 0.25], ["Te", "4f", 0, 0.5, 0.5804]], "relaxed_in": "r²SCAN+rVV10", "starting_structure": "a calculated one, made by putting other elements into a structure from the Materials Project or the Crystallography Open Database and relaxing it with the learned potential PET-OMat"}, "ground_state": {"method": "r²SCAN+rVV10", "program": "dft", "energy_above_hull_meV_per_atom": 17, "magnetic_order": "none"}, "notes_on_the_results": {"notes": ["By Löwdin's projections, Sb's p orbital along the axis of Vzz holds 1.17 electrons, and the two across it 1.19 each on average. These counts move charge from anions to cations, so they compare only between sites with like neighbours, and to about 0.03 electron. So small an imbalance says little about the gradient."]}, "run_times": {"this_property": ["r²SCAN+rVV10 single point with electric field gradients (6 atoms, 243 k-points): 9 s on 4 vCPUs (AMD EPYC).", "r²SCAN+rVV10 single point (6 atoms, 243 k-points): 11 s on 4 vCPUs (AMD EPYC).", "Together these used 80 vCPU-seconds."]}}